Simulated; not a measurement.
{"formula": "Sr2ZnBiP", "space_group": "Cmc2_1", "property": "relaxed structure and formation energy", "method": {"name": "r²SCAN+rVV10", "program": "dft"}, "notes": ["A learned potential took the relaxation's first steps, and DFT finished it. No distortion of lower symmetry was looked for, except any that an order of spins or orbitals brings, so the crystal may be unstable against one.", "The values with spin–orbit coupling rest on a further run, with no atom moved. All the others leave it out.", "The hull is built from a list of measured and predicted phases of these elements, in the same method. Most of those were relaxed by a learned potential and then loosely by DFT, which in a few left the potential's cell as it was.", "Without spin–orbit coupling, which lowers free atoms of Tl, Pb, Bi and Po, the cohesive energy is too high.", "A label such as Sr1 counts that element's sites, in the structure's order.", "Our list of phases has no other structure of this formula, so none was compared."], "caution": "Some of these results are doubtful; see the notes after them.", "structure": {"cell": {"a": 4.42, "b": 16.352, "c": 7.946}, "sites": [["Sr", "4a", 0, 0.0305, 0], ["Sr", "4a", 0, 0.2309, 0.3883], ["Zn", "4a", 0, 0.4065, 0.1606], ["Bi", "4a", 0, 0.4188, 0.7888], ["P", "4a", 0, 0.1576, 0.7358]], "relaxed_in": "r²SCAN+rVV10", "before_relaxation": {"source": "a calculated one from the Open Quantum Materials Database", "space_group": "Cmc2_1", "cell": {"a": 4.455, "b": 16.453, "c": 8.015}, "sites": [["Sr", "4a", 0, 0.0314, 0], ["Sr", "4a", 0, 0.2307, 0.3919], ["Zn", "4a", 0, 0.4057, 0.163], ["Bi", "4a", 0, 0.4186, 0.7903], ["P", "4a", 0, 0.1592, 0.7389]]}}, "values": {"formation_energy_eV_per_atom": -0.958, "energy_above_hull_meV_per_atom": 35, "cohesive_energy_eV_per_atom": 3.29, "band_gap_eV": 0.0, "states_at_fermi_level_per_eV_per_atom": 0.006, "unenhanced_sommerfeld_coefficient_mJ_per_K2_per_mol_of_atoms": 0.014, "density_g_per_cm3": 5.56, "volume_Å3_per_atom": 28.71, "magnetic_order": "none", "formation_energy_with_spin_orbit_eV_per_atom": -0.951, "band_gap_with_spin_orbit_eV": 0.0, "states_at_fermi_level_with_spin_orbit_per_eV_per_atom": 0.007, "dimensions_of_bonding": 3, "is_polar": true, "nearest_neighbours_Å": {"Zn–P": 2.52, "Sr–P": 2.95, "Zn–Bi": 2.96}, "neighbours": {"Sr1": "1 P at 2.95 Å, 2 Zn at 3.26 Å and 4 Bi (2 at 3.29 and 2 at 3.32 Å) [1 more P at 3.60 Å]", "Sr2": "3 P (1 at 3.01 and 2 at 3.11 Å), 2 Bi at 3.39 Å and 1 Zn at 3.39 Å", "Zn": "2 P at 2.52 Å (123° apart), 2 Bi at 2.96 and 3.03 Å and 2 Sr at 3.26 Å", "Bi": "2 Zn at 2.96 and 3.03 Å and 6 Sr (2 at 3.29, 2 at 3.32 and 2 at 3.39 Å)", "P": "2 Zn at 2.52 Å (123° apart) and 4 Sr (1 at 2.95, 1 at 3.01 and 2 at 3.11 Å)"}, "lowest_mixture_of_other_formulas": [{"formula": "Sr4Bi3", "space_group": "Pbam", "share_of_atoms": 0.467, "formation_energy_eV_per_atom": -1.121, "structure_is_by_analogy": true}, {"formula": "SrZn2P2", "space_group": "P-3m1", "share_of_atoms": 0.345, "formation_energy_eV_per_atom": -0.837, "structure_is_from": "the Materials Project"}, {"formula": "Sr2ZnP2", "space_group": "Cmc2_1", "share_of_atoms": 0.154, "formation_energy_eV_per_atom": -1.119, "structure_is_from": "Alexandria"}, {"formula": "Sr4Zn51", "space_group": "R-3", "share_of_atoms": 0.033, "formation_energy_eV_per_atom": -0.218, "structure_is_from": "the Materials Project"}], "energy_above_that_mixture_meV_per_atom": 35}, "notes_on_the_results": {"notes": ["The states at the Fermi level are averaged over about 0.1 eV. The mesh of k-points doesn't resolve so few, so they and the Sommerfeld coefficient are only rough.", "Through its 1 P, Sr1 shares corners with 3 Sr (Sr–P–Sr 98 to 159°). Through its 3 P, Sr2 shares corners with 9 Sr (Sr–P–Sr 91 to 159°). That count leaves out Zn and Bi.", "The formation energy is relative to fcc Sr (ferromagnetic in r²SCAN+rVV10, unlike the real metal; the moments lower that metal by about 8 meV per Sr atom), hcp Zn, rhombohedral Bi and black P (measured enthalpies usually start from red P or else from white P, which lies higher).", "The Sr₄Bi₃ in the mixture lies 22 meV per atom below a measured form, which is in space group I-43d (COD 4344124).", "No moments survive from a start with parallel spins.", "Any gap is under 0.05 eV, as the valence and conduction bands touch or nearly do. They are at most 0.03 eV apart.", "With spin–orbit coupling it has no gap, as the valence and conduction bands overlap by at least 0.05 eV.", "Its bands, in r²SCAN+rVV10, touch or overlap only slightly, and that functional can close a real gap."], "on_the_method": {"known_error": "On compounds with a large volume per atom in our tests, it missed measured formation enthalpies by 0.06 eV per atom and volumes by 1.7% on average. Its competing phases and elements may have used any of our builds. Put on one zero, their energies agreed within 0.13 meV per atom in nine of ten, but about one magnetic run in fifty ended in another state."}}, "run_times": {"relaxation_and_ground_state": ["The learned potential PET-MAD, first guess at the structure, which DFT may not use (10 atoms): 14 s on 4 vCPUs (AMD EPYC).", "r²SCAN+rVV10 single point, 2 runs (10 atoms): 14 s (144 k-points, light settings) and 20 s (40 k-points, spin-polarised) on 4 vCPUs (AMD EPYC).", "r²SCAN+rVV10 single point, 2 runs (10 atoms): 12 s (144 k-points, spin-polarised, light settings) and 16 s (360 k-points) on 16 vCPUs (AMD EPYC).", "r²SCAN+rVV10 relaxation (10 atoms, 160 k-points, 6 steps): 18 s on 16 vCPUs (AMD EPYC).", "r²SCAN+rVV10 single point with band energies, 2 runs (10 atoms, 160 k-points): 24 s (bands at 468 k-points) and 25 s (bands at 166 k-points) on 16 vCPUs (AMD EPYC).", "r²SCAN+rVV10 single point with band energies (10 atoms, 160 k-points, bands at 4 k-points): 20 s on 4 vCPUs (AMD EPYC).", "r²SCAN+rVV10 single point with density of states (10 atoms, 80 k-points, 640-point k-mesh for the density of states): 22 s on 16 vCPUs (AMD EPYC).", "r²SCAN+rVV10+SOC single point with density of states (10 atoms, 80 k-points, 640-point k-mesh for the density of states): 2.1 min on 16 vCPUs (AMD EPYC).", "r²SCAN+rVV10+SOC single point with band energies, 2 runs (10 atoms, 80 k-points): 22 s (bands at 11 k-points) and 28 s (with a search for the band edges over many further k-points) on 16 vCPUs (AMD EPYC).", "Together these used 83 vCPU-minutes."]}}